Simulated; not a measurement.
{"formula": "Sr3CaSn4O12", "space_group": "Pm", "property": "Mössbauer parameters", "of": {"nucleus": "119Sn"}, "method": {"name": "r²SCAN", "program": "dft", "known_error": "In our tests its isomer shifts missed 27 measured ones by 0.12 mm/s on average, and its splittings were typically a quarter off, and too large for tin(II)."}, "notes": ["The parameters are for atoms at rest. Velocities are for the γ ray of 23.87 keV. The splitting has the sign of eQVzz, for the excited level's tabulated quadrupole moment Q of −132 mb (Stone, IAEA, INDC(NDS)-0833, 2021). A site's number counts its element's sites in the structure's order.", "The isomer shift is against CaSnO₃ or SnO₂, from the density at the nucleus by a straight line that is fitted to the measured shifts of 27 sites. How well it ranks similar crystals hasn't been tested.", "Spin–orbit coupling is left out, which can move the gradients at and beside Sn. In our tests it moved some heavy elements' by next to nothing, and Bi's in Bi₂Se₃ by over half.", "Where the asymmetry is near 1, the signs and Vzz's axis say little.", "The remaining notes are on the crystal's structure and ground state.", "The gap in r²SCAN is typically 20 to 30% too narrow, by our tests."], "values": {"sites": {"Sn1": {"isomer_shift_mm_per_s": 0.06, "quadrupole_splitting_mm_per_s": -0.09, "Vzz_1e21_V_per_m2": 0.95, "asymmetry": 0.95, "Vzz_axis": "at 64° to its shortest bond (to O)"}, "Sn2": {"isomer_shift_mm_per_s": 0.06, "quadrupole_splitting_mm_per_s": 0.1, "Vzz_1e21_V_per_m2": -1.15, "asymmetry": 0.73, "Vzz_axis": "at 42° to its shortest bond (to O)"}}, "mean_isomer_shift_mm_per_s": 0.06}, "structure": {"cell": {"a": 5.672, "b": 8.047, "c": 5.721, "beta": 89.93}, "sites": [["Sr", "1a", 0, 0, 0], ["Sr", "1a", 0.4836, 0, 0.4932], ["Sr", "1b", 0.4975, 0.5, 0.5594], ["Ca", "1b", 0.9841, 0.5, 0.0738], ["Sn", "2c", 0.4922, 0.2523, 0.0279], ["Sn", "2c", 0.993, 0.2517, 0.5307], ["O", "1a", 0.5627, 0, 0.0372], ["O", "1a", 0.9206, 0, 0.5507], ["O", "1b", 0.0632, 0.5, 0.4916], ["O", "1b", 0.4007, 0.5, 0.0158], ["O", "2c", 0.2069, 0.2113, 0.244], ["O", "2c", 0.2836, 0.2151, 0.7393], ["O", "2c", 0.708, 0.288, 0.3127], ["O", "2c", 0.787, 0.299, 0.8224]], "relaxed_in": "r²SCAN", "starting_structure": "a calculated one from the Materials Project"}, "ground_state": {"method": "r²SCAN", "program": "dft", "energy_above_hull_meV_per_atom": 8, "magnetic_order": "none"}, "notes_on_the_results": {"notes": ["By Löwdin's projections, Sn1's valence shell holds 0.75 s and 1.50 p electrons, of which the p orbital along the axis of Vzz holds 0.49 electrons, and the two across it 0.50 each on average; Sn2's valence shell holds 0.75 s and 1.50 p electrons, of which the p orbital along the axis of Vzz holds 0.51 electrons, and the two across it 0.50 each on average. These counts move charge from anions to cations, so they compare only between sites with like neighbours, and to about 0.03 electron. In our tests an imbalance of under 0.2 electron followed the gradient poorly. In a few test crystals an s electron was worth about +3.6 mm/s of shift, and a p electron −0.4."]}, "run_times": {"this_property": ["r²SCAN single point with electric field gradients (20 atoms, 150 k-points): 15 s on 16 vCPUs (AMD EPYC).", "r²SCAN single point (20 atoms, 150 k-points): 23 s on 16 vCPUs (AMD EPYC).", "Together these used 10 vCPU-minutes."]}}